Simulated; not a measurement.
{"formula": "Rb2Au2ZrSe4", "space_group": "C222", "property": "band gap", "method": {"name": "HSE06, without phonons or spin–orbit coupling, but for the values that name the coupling", "program": "dft", "known_error": "In our tests on 150 semiconductors to which it gave 1 to 4 eV, HSE06 missed the measured gap by 0.3 eV on average, and was up to about 1 eV too narrow in ionic ones."}, "notes": ["The change that spin–orbit coupling makes to the gap is from HSE06 made self-consistent with it.", "Coordinates of k are in the reciprocal axes of the conventional cell."], "values": {"band_gap_eV": 1.77, "gap_type": "indirect", "valence_top_at": "zone-boundary point k = (0.5, 0.5, 0.5)", "conduction_bottom_at": "Γ", "least_direct_gap_eV": 1.93, "least_direct_gap_at": "Γ", "band_gap_with_spin_orbit_eV": 1.75, "least_direct_gap_with_spin_orbit_eV": 1.88}, "structure": {"cell": {"a": 6.111, "b": 13.779, "c": 6.105}, "sites": [["Rb", "4k", 0.25, 0.25, 0.2643], ["Au", "2a", 0, 0, 0], ["Au", "2c", 0.5, 0, 0.5], ["Zr", "2b", 0, 0.5, 0], ["Se", "8l", 0.2394, 0.3895, 0.7617]], "relaxed_in": "r²SCAN+rVV10", "starting_structure": "a calculated one from the Open Quantum Materials Database"}, "ground_state": {"method": "r²SCAN+rVV10", "program": "dft", "energy_above_hull_meV_per_atom": 46, "band_gap_eV": 1.26, "band_gap_with_spin_orbit_eV": 1.24, "magnetic_order": "none"}, "run_times": {"this_property": ["HSE06 single point with band energies, 2 runs (9 atoms): 17 s (3×3×3 k-mesh, bands at 2 k-points) and 39 s (90 k-points, bands at 4 k-points) on 16 vCPUs (Intel Xeon).", "HSE06+SOC single point with band energies (9 atoms, 3×3×3 k-mesh, bands at 2 k-points): 3.0 min on 16 vCPUs (Intel Xeon).", "Together these used 62 vCPU-minutes."]}}